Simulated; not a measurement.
{"formula": "RbSCN", "space_group": "Pnma", "property": "effective masses", "method": {"name": "r²SCAN+rVV10 without spin–orbit coupling or phonons, as the bare bands' conductivity masses, averaged over each edge's carriers at 300 K", "program": "The DFT code and BoltzTraP2 26.3.1", "known_error": "We have no test on bands as narrow as its holes', whose masses depend strongly on the functional, and whose real carriers often hop as small polarons, while in our tests the electrons' masses of 12 semiconductors were 8% off HSE06's."}, "notes": ["A carrier's mass is the harmonic mean over directions.", "The distance to the next band is the least at one k-point, among the states within 0.1 eV of the edge.", "Values are capped at 50 mₑ. A heavier mass is only rough, and the interpolation's noise can make it far too light.", "Coordinates of k are in the reciprocal axes of the conventional cell.", "The remaining notes are on the crystal's structure and ground state.", "The gap in r²SCAN+rVV10 is typically 20 to 30% too narrow, by our tests."], "values": {"electron_mass_mₑ": 0.69, "electron_masses_by_direction_mₑ": {"along b": 0.64, "along c": 0.66, "along a": 0.79}, "electron_density_of_states_mass_mₑ": 0.68, "effective_density_of_conduction_states_at_300_K_per_cm3": 1.4e+19, "conduction_bottom_at": "Γ", "distance_to_the_next_conduction_band_eV": 0.23, "hole_mass_mₑ": 4.6, "hole_masses_by_direction_mₑ": {"along b": 2.1, "along c": 5.5, "along a": "over 50"}, "hole_density_of_states_mass_mₑ": 9.0, "effective_density_of_valence_states_at_300_K_per_cm3": 6.8e+20, "valence_top_at": "near k = (0, 0, 0.33)", "distance_to_the_next_valence_band_eV": 0.0}, "structure": {"cell": {"a": 16.014, "b": 4.728, "c": 5.887}, "sites": [["Rb", "4c", 0.1068, 0.25, 0.1136], ["C", "4c", 0.3764, 0.25, 0.1625], ["N", "4c", 0.4248, 0.25, 0.3135], ["S", "4c", 0.3097, 0.25, 0.9528]], "relaxed_in": "r²SCAN+rVV10", "starting_structure": "a calculated one, made by putting other elements into a structure from the Materials Project or the Crystallography Open Database and relaxing it with the learned potential PET-OMat"}, "ground_state": {"method": "r²SCAN+rVV10", "program": "dft", "energy_above_hull_meV_per_atom": 62, "magnetic_order": "none"}, "notes_on_the_results": {"notes": ["Holes, whose edge lies at a point near k = (0, 0, 0.33): 2.15 mₑ along b, 5.50 along c and 120 along a, with a harmonic mean of 4.57. Their density-of-states mass, with all bands and valleys, is 9.04 mₑ. At the edge's own wavevector, the next band lies 0.01 eV lower. Among the states within 0.1 eV of the edge, that vertical distance falls to zero."]}, "run_times": {"this_property": ["r²SCAN+rVV10 single point with band energies, 6 runs (16 atoms, 24 k-points): from 7 s (bands at 33 k-points) to 20 s (bands at 320 k-points) on 16 vCPUs, summing to 74 s.", "r²SCAN+rVV10 single point with band energies (16 atoms, 24 k-points, bands at 1 k-point): 8 s on 4 vCPUs (Intel Xeon).", "BoltzTraP2, band interpolation and Boltzmann transport (16 atoms, 10 bands, 436 irreducible k-points): 10 s on 4 vCPUs (Intel Xeon).", "Together these used 21 vCPU-minutes."]}}